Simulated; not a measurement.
{"formula": "RbAgUS3", "space_group": "Cmcm", "property": "surface energy and band edges", "of": {"face": "(0 0 1)", "termination": "half a plane of RbAgS, with S at 2.21 Å beneath it as cut"}, "method": {"name": "r²SCAN+rVV10 on a slab", "program": "dft"}, "notes": ["The cut leaves half of one plane on each side, and a face that ends in a whole plane can have very different values.", "The cut breaks 10.2 Rb–S (3.48 to 3.58 Å), 3.4 Ag–S (2.47 Å) and 3.4 U–S (2.76 Å) bonds per nm², besides 6.8 Ag–U (3.40 Å) contacts, for the two new faces together.", "The slab is bare and stoichiometric. A learned potential (PET-OMat) chose its cut and starting positions, from which r²SCAN+rVV10 relaxed it.", "The values leave out spin–orbit coupling.", "The remaining notes are on the crystal's structure and ground state.", "A partly filled 5f shell has several states in r²SCAN, and a calculation can end in one that is up to 0.1 eV per atom above the lowest, with another gap and another ranking of the magnetic orders.", "The ground state's moments on uranium are the spins alone, without the orbital moments that spin–orbit coupling brings. The real moments on uranium, and their order, may be quite different, or they may vanish.", "r²SCAN puts the filled 5f levels of uranium too high and the empty ones too low, so the real gap may be much wider than r²SCAN's.", "r²SCAN+rVV10 can choose the wrong magnetic order, or give one to a crystal that really has none."], "caution": "Some of these results are doubtful; see the notes after them.", "structure": {"cell": {"a": 4.108, "b": 14.315, "c": 10.503}, "sites": [["Rb", "4c", 0, 0.2587, 0.25], ["Ag", "4c", 0, 0.5461, 0.25], ["U", "4a", 0, 0, 0], ["S", "4c", 0, 0.9408, 0.25], ["S", "8f", 0, 0.376, 0.5401]], "relaxed_in": "r²SCAN+rVV10", "starting_structure": "a measured one from the Crystallography Open Database", "slab": {"atoms": 48, "thickness_A": 21.0, "surface_cell": {"a": 4.11, "b": 14.32, "gamma": 90.0}}}, "values": {"surface_energy_J_per_m2": null, "ionisation_energy_eV": null, "electron_affinity_eV": null}, "ground_state": {"method": "r²SCAN+rVV10", "program": "dft", "energy_above_hull_meV_per_atom": 0, "magnetic_order": "antiferromagnetic"}, "notes_on_the_results": {"notes": ["The slab, or the cell that it's set against, may not have kept the crystal's state of spins and orbitals, since the slab has under a quarter of that cell's gap. So its figures are unreliable, and none is given as a value.", "The remaining notes are on the crystal's structure and ground state.", "In its magnetic order, a distortion shifts atoms by up to 0.01 Å, which is averaged out in the structure that is given."], "on_the_method": {"known_error": "None applies, since it gives no value."}}, "run_times": {"this_property": ["The learned potential PET-OMat, first guess at the structure, which DFT may not use (12 atoms): 9 s on 4 vCPUs (AMD EPYC).", "The learned potential PET-OMat, screening and relaxations of candidate slabs, 4 runs (at most 96 atoms): from 49 s (1 face) to 6.0 min (16 faces) on 16 vCPUs (AMD EPYC), summing to 10 min.", "r²SCAN+rVV10 relaxation in a fixed cell, 13 runs (spin-polarised, cell with vacuum): from 45 s (24 atoms, 18 k-points, 5 steps) to 8.0 min (36 atoms, 45 k-points, 4 steps) on 16 vCPUs (AMD EPYC), summing to 48 min.", "r²SCAN+rVV10 single point, 21 runs (spin-polarised): from 31 s (12 atoms, 112 k-points) to 15 min (36 atoms, 112 k-points, cell with vacuum) on 16 vCPUs (AMD EPYC), summing to 1.9 h.", "r²SCAN+rVV10 single point with band energies, 4 runs (spin-polarised): from 14 s (12 atoms, 81 k-points, bands at 1 k-point) to 14 min (36 atoms, 112 k-points, bands at 35 k-points, cell with vacuum) on 16 vCPUs (AMD EPYC), summing to 24 min.", "r²SCAN+rVV10 single point with band energies (12 atoms, 24 k-points, bands at 1 k-point, spin-polarised): 24 s on 4 vCPUs (AMD EPYC).", "HSE06 single point with band energies, 2 runs (12 atoms, 24 k-points, bands at 5 k-points, spin-polarised): 12 to 13 min each on 16 vCPUs (AMD EPYC).", "PBEsol+U single point, 2 runs (12 atoms, 10 k-points, spin-polarised): 16 to 90 s each on 4 vCPUs (AMD EPYC).", "PBEsol+U search for the lowest filling of the orbitals (12 atoms, 10 k-points, spin-polarised, light settings): 4.6 min on 4 vCPUs (AMD EPYC).", "Together these used 59 vCPU-hours.", "These runs were for 7 cuts of its faces together."]}}